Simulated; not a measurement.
{"formula": "YAgSnS4", "space_group": "Imma", "property": "elastic stiffness", "method": {"name": "r²SCAN, from the stresses under strains of about 1% with the atoms relaxed, at 0 K", "program": "dft", "known_error": "In our tests of r²SCAN on semiconductors and insulators without moments, the bulk modulus was typically 6% from the measured one (167 crystals), and the shear modulus 4%, mostly too high (57). The strained cells have tetrahedra with Blöchl's correction."}, "notes": ["The constants are the independent ones, in Voigt's notation, with x along a and y in the plane of a and b.", "The first three moduli are a polycrystal's, as Hill's means of Reuss's and Voigt's bounds, and they give the sound speeds and the Debye temperature. The hydrostatic bulk modulus is a single crystal's, in the limit of zero pressure. The minimum conductivity is Cahill's estimate of what vibrations alone would carry in the same solid fully disordered, at high temperature, and isn't the crystal's.", "An elastically stable crystal can still have unstable vibrations.", "The values leave out spin–orbit coupling.", "The remaining notes are on the crystal's structure and ground state.", "r²SCAN puts Cu's and Ag's filled d levels too high, so such a compound's gap is typically 0.6 to 1.1 eV too narrow, and can close."], "values": {"bulk_modulus_GPa": 63.0, "shear_modulus_GPa": 21.4, "young_modulus_GPa": 57.7, "poisson_ratio": 0.35, "elastically_stable": true, "elastic_constants_GPa": {"C11": 99.7, "C12": 36.1, "C13": 53.9, "C22": 97.8, "C23": 54.6, "C33": 80.7, "C44": 26.4, "C55": 32.3, "C66": 12.7}, "density_g_per_cm3": 4.4, "hydrostatic_bulk_modulus_GPa": 63.0, "bulk_modulus_bounds_GPa": [63.0, 63.0], "shear_modulus_bounds_GPa": [19.6, 23.2], "universal_anisotropy_index": 0.91, "bulk_over_shear_modulus": 2.94, "young_moduli_along_x_y_z_GPa": [63.7, 60.9, 37.0], "linear_compressibilities_along_x_y_z_per_TPa": [5.24, 5.35, 5.27], "longitudinal_sound_speed_km_per_s": 4.56, "transverse_sound_speed_km_per_s": 2.21, "mean_sound_speed_km_per_s": 2.48, "debye_temperature_K": 256, "minimum_lattice_thermal_conductivity_W_per_m_K": 0.6}, "structure": {"cell": {"a": 7.694, "b": 7.899, "c": 11.025}, "sites": [["Ag", "4e", 0, 0.25, 0.6232], ["Y", "4a", 0, 0, 0], ["Sn", "4c", 0.25, 0.25, 0.25], ["S", "8h", 0, 0.0246, 0.2505], ["S", "8i", 0.2409, 0.25, 0.0178]], "relaxed_in": "r²SCAN", "starting_structure": "a calculated one from the Alexandria database"}, "ground_state": {"method": "r²SCAN", "program": "dft", "energy_above_hull_meV_per_atom": 21, "magnetic_order": "none"}, "run_times": {"this_property": ["r²SCAN relaxation in a fixed cell for the elastic constants, 7 runs (14 atoms, 9×9×9 k-mesh): from 23 s (3 steps) to 43 s (4 steps) on 16 vCPUs (AMD EPYC), summing to 4.2 min.", "r²SCAN single point for the elastic constants (14 atoms, 9×9×9 k-mesh): 15 s on 16 vCPUs (AMD EPYC).", "Together these used 71 vCPU-minutes."]}}